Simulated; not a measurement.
{"formula": "BaAl2(P2O7)2", "space_group": "P-1", "property": "Seebeck coefficient against doping and temperature", "of": {"carriers": "electrons"}, "method": {"name": "Boltzmann equation at a constant relaxation time, on HSE06's bands with spin–orbit coupling, as our own script fitted them to its levels and r²SCAN's", "program": "The DFT code and BoltzTraP2 26.3.1", "known_error": "In our only tests with gaps over 1 eV in r²SCAN, on three oxides and TiCoSb, whose gaps reach 2.2 eV, it fell short of all 14 measured coefficients, typically by a third."}, "notes": ["BoltzTraP2 interpolated the bands from 318 k-points that symmetry leaves distinct, and misses further points near the edges by about 1 meV.", "Each mass is that of one parabolic band with as many electrons and the same conductivity or Seebeck coefficient.", "The values without an axis are for grains of all orientations side by side. In so low a symmetry the axes are the conductivity's principal ones, which are found anew at each doping and temperature.", "While one sign of carrier conducts, the coefficient depends on how the relaxation time changes with energy, and not on its length. The second set of values has scattering in proportion to the density of states, which in doped crystals missed measurements by more, nearly always falling short, and sometimes had the wrong sign.", "The highest power factor is sought among the dopings of 10¹⁷ to 10²¹ per cm³ that give the coefficient the carriers' own sign, and leave the Fermi level within 0.5 eV of the gap.", "Doping only moves the Fermi level in the static crystal's bands, which is crude at 10²¹ per cm³. Phonon drag and polarons are left out, and whether the crystal can be so doped or so heated isn't calculated.", "The remaining notes are on the crystal's structure and ground state.", "The gap in r²SCAN is typically 20 to 30% too narrow, by our tests."], "values": {"net_doping_per_cm3": [1e+18, 1e+19, 1e+20, 1e+21], "seebeck_coefficient_microvolt_per_K": {"300 K": [-434, -241, -84, -14], "600 K": [-524, -327, -147, -30], "900 K": [-577, -380, -191, -45]}, "seebeck_coefficient_with_scattering_by_density_of_states_microvolt_per_K": {"300 K": [-383, -194, -50, 30], "600 K": [-469, -274, -97, 36], "900 K": [-519, -322, -134, 25]}, "seebeck_coefficient_by_axis_microvolt_per_K": {"best conducting": {"300 K": [-435, -242, -86, -24], "600 K": [-527, -331, -152, -44], "900 K": [-585, -388, -200, -61]}, "second": {"300 K": [-433, -240, -84, -16], "600 K": [-523, -326, -146, -31], "900 K": [-576, -379, -191, -46]}, "third": {"300 K": [-433, -240, -82, 8], "600 K": [-520, -323, -141, 3], "900 K": [-568, -370, -179, -12]}}, "conductivity_over_relaxation_time_1e18_per_ohm_m_s": {"300 K": [0.043, 0.43, 4.0, 22], "600 K": [0.04, 0.4, 3.7, 20], "900 K": [0.035, 0.35, 3.3, 17]}, "conductivity_over_relaxation_time_by_axis_1e18_per_ohm_m_s": {"best conducting": {"300 K": [0.048, 0.48, 4.5, 30], "600 K": [0.045, 0.45, 4.3, 28], "900 K": [0.041, 0.41, 3.9, 24]}, "second": {"300 K": [0.042, 0.42, 3.9, 21], "600 K": [0.039, 0.38, 3.6, 19], "900 K": [0.034, 0.34, 3.1, 17]}, "third": {"300 K": [0.04, 0.4, 3.6, 15], "600 K": [0.036, 0.36, 3.3, 13], "900 K": [0.031, 0.31, 2.8, 12]}}, "fermi_level_above_the_conduction_band_bottom_eV": {"300 K": [-0.06, 0.0, 0.12, 0.43], "600 K": [-0.19, -0.06, 0.09, 0.4], "900 K": [-0.34, -0.15, 0.05, 0.37]}, "conductivity_mass_in_electron_masses": {"300 K": [0.65, 0.66, 0.7, 1.3], "600 K": [0.7, 0.71, 0.75, 1.4], "900 K": [0.8, 0.8, 0.86, 1.6]}, "seebeck_mass_in_electron_masses": {"300 K": [0.63, 0.63, 0.63, 0.48], "600 K": [0.63, 0.63, 0.64, 0.49], "900 K": [0.64, 0.64, 0.64, 0.5]}, "highest_power_factor_over_relaxation_time_1e10_W_per_m_K2_s": {"300 K": 3.2, "600 K": 8.0, "900 K": 12}, "doping_at_that_power_factor_per_cm3": {"300 K": 4e+19, "600 K": 1e+20, "900 K": 1e+20}, "seebeck_coefficient_at_that_power_factor_microvolt_per_K": {"300 K": -138, "600 K": -147, "900 K": -163}, "gap_of_these_bands_eV": 7.48}, "structure": {"cell": {"a": 6.041, "b": 6.088, "c": 7.778, "alpha": 96.59, "beta": 102.3, "gamma": 104.67}, "sites": [["Ba", "1a", 0, 0, 0], ["Al", "2i", 0.3775, 0.6907, 0.2293], ["P", "2i", 0.1808, 0.4648, 0.8073], ["P", "2i", 0.4881, 0.2444, 0.3372], ["O", "2i", 0.0747, 0.6762, 0.2627], ["O", "2i", 0.2259, 0.6382, 0.9772], ["O", "2i", 0.2464, 0.6144, 0.6593], ["O", "2i", 0.3238, 0.3692, 0.2371], ["O", "2i", 0.3328, 0.3001, 0.8288], ["O", "2i", 0.4293, 0.0077, 0.2225], ["O", "2i", 0.4789, 0.2409, 0.5271]], "relaxed_in": "r²SCAN", "starting_structure": "a guess, made by putting other elements into another crystal's structure, and relaxing or resizing it with learned potentials"}, "ground_state": {"method": "r²SCAN", "program": "dft", "energy_above_hull_meV_per_atom": 0, "magnetic_order": "none"}, "notes_on_the_results": {"notes": ["The bands are r²SCAN's, corrected by a fit to HSE06's own levels at 40 k-points. Near the edges the fit misses a point that is left out of it by about 2 meV, on average.", "The bands have a gap of 7.48 eV, against a gap of 6.34 eV in r²SCAN with spin–orbit coupling.", "Within 0.3 eV of their bottom, the conduction bands have minima at Γ (one valley)."]}, "run_times": {"this_property": ["r²SCAN+SOC single point with band energies, 6 runs (21 atoms, 45 k-points): from 16 s (bands at 10 k-points) to 48 s (bands at 111 k-points) on 16 vCPUs, summing to 3.6 min.", "Gaussian-process model of a hybrid's correction to the bands, 3 runs: 2 s each on 4 vCPUs (AMD EPYC), summing to 6 s.", "HSE06+SOC single point with band energies, 2 runs (21 atoms, 18 k-points, light settings): 94 s (bands at 12 k-points) and 2.1 min (bands at 18 k-points) on 16 vCPUs (AMD EPYC).", "BoltzTraP2, band interpolation and Boltzmann transport (21 atoms, 11 bands, 318 irreducible k-points): 6 s on 4 vCPUs (AMD EPYC).", "BoltzTraP2, band interpolation and search for valleys (21 atoms, 11 bands, 318 irreducible k-points): 3 s on 4 vCPUs (AMD EPYC).", "Together these used 2.0 vCPU-hours."]}}